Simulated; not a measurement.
{"formula": "SrWON2", "space_group": "P1", "property": "point defect", "of": {"defect": "C on O's site", "site": ["O", "1a", 0.2469, 0.7507, 0.2658]}, "method": {"name": "HSE06 supercell at one k-point, with the atoms held where r²SCAN left them after a search in PBEsol, and corrected for its size", "program": "VASP 6.6.1, with our DFT code for the band gap and the permittivities, and pydefect 0.10.1 for the correction"}, "caution": "Some of these results are doubtful; see the notes after them.", "values": {"host_band_gap_eV": 1.41, "stable_charges": null, "transition_levels": [{"charges": "+4/+3", "above_valence_band_eV": 0.95, "below_conduction_band_eV": 0.46}, {"charges": "+3/-2", "above_valence_band_eV": null, "below_conduction_band_eV": null}]}, "structure": {"cell": {"a": 5.613, "b": 5.664, "c": 9.802, "alpha": 74.53, "beta": 73.71, "gamma": 60.72}, "sites": [["Sr", "1a", 0, 0, 0], ["Sr", "1a", 0.2345, 0.2729, 0.2445], ["Sr", "1a", 0.4874, 0.5349, 0.4836], ["Sr", "1a", 0.7432, 0.7678, 0.7451], ["W", "1a", 0.1028, 0.1576, 0.6115], ["W", "1a", 0.386, 0.3946, 0.8575], ["W", "1a", 0.6352, 0.6164, 0.1075], ["W", "1a", 0.8409, 0.9211, 0.3731], ["O", "1a", 0.2469, 0.7507, 0.2658], ["O", "1a", 0.2693, 0.1867, 0.7797], ["O", "1a", 0.4949, 0.0039, 0.036], ["O", "1a", 0.773, 0.7159, 0.2675], ["N", "1a", 0.0091, 0.5044, 0.5214], ["N", "1a", 0.2609, 0.7146, 0.7431], ["N", "1a", 0.4762, 0.5272, 0.0013], ["N", "1a", 0.5114, 1.0057, 0.5053], ["N", "1a", 0.7396, 0.2472, 0.2466], ["N", "1a", 0.7596, 0.2258, 0.7665], ["N", "1a", 0.9836, 0.507, 1.0007], ["N", "1a", 0.9972, 0.029, 0.4967]], "relaxed_in": "r²SCAN", "starting_structure": "a calculated one from the Open Quantum Materials Database"}, "ground_state": {"method": "r²SCAN", "program": "our DFT code", "energy_above_hull_meV_per_atom": 0, "magnetic_order": "none"}, "notes_on_the_results": {"notes": ["Charges from +4 to −2 were calculated, in a supercell of 60 atoms whose images lie 9.7 Å apart. There, at one mean-value k-point, away from Γ, VASP relaxed 26 defect structures with PBEsol, and then, with r²SCAN, the best at each charge that the defect held. A relaxation stops, often at its first step in the second functional, once it is predicted to gain under 4 meV more in the first or 8 meV in the second, and that gain is counted. One that runs out of steps may have up to 50 meV left. The size correction (after Kumagai and Oba) uses a static permittivity of 26 to 74 by axis. Of three sites it is on the one that is lowest at a charge of −2, by 0.04 and 0.27 eV in PBEsol. Its other charges were started only there, and on another site its levels may differ. Of the four sites that O has, only three were calculated.", "VASP then ran HSE06 on seven of the defect's structures and on the perfect cell, with the atoms held. Those are the states that were stable in r²SCAN or might become so, and the hybrid hasn't tested any other charge. The valence-band top is the perfect cell's highest level, moved by r²SCAN's step from its k-point to the true top, and the gap of 1.4 eV is HSE06's by our DFT code. These values leave out spin–orbit coupling, which narrows the ground state's gap by 0.02 eV.", "As the Fermi level rises through the gap, the defect's charge seems to go from +4 to +3, then −2. (+4/+3) lies 0.95 eV above the valence-band top and 0.46 eV below the conduction-band bottom. (+3/−2) isn't settled: at a charge of +2, a further electron may well be held like the one before it, but this method can't show by how much. The charge of −2 may not be stable at all, since the state at a charge of 0 may lie lower.", "Counting from the valence-band top, the study from r²SCAN's energies, in the same gap, has (+4/+3) at 0.93 eV; (+3/−2) unsettled at 1.16 eV.", "At a charge of −2, it has 2 W at 1.86 to 2.16 Å and 2 Sr at 2.69 to 2.91 Å, where O had 2 W at 2.07 to 2.20 Å and 2 Sr at 2.55 to 2.80 Å. At a charge of +3, with one unpaired electron and 53% of the atoms' spin on four W, it has 1 N at 1.30 Å, 1 O at 1.33 Å and 1 W at 2.08 Å, where O had 2 W at 2.07 to 2.20 Å and 2 Sr at 2.55 to 2.80 Å (of which 2 Sr are now 3.85 to 3.97 Å away and 1 W is now 3.12 Å away), and lies 1.4 Å off the site, and one O atom has moved 1.3 Å towards the defect's site. At a charge of +4, it has 1 N at 1.30 Å, 1 O at 1.33 Å and 1 W at 2.08 Å, where O had 2 W at 2.07 to 2.20 Å and 2 Sr at 2.55 to 2.80 Å (of which 2 Sr are now 3.84 to 3.96 Å away and 1 W is now 3.10 Å away), and lies 1.4 Å off the site, and one O atom has moved 1.3 Å towards the defect's site.", "At a charge of −2, HSE06 leaves a force of 0.8 eV/Å, net of any in the perfect cell, on an atom, so that state might gain up to some tenths of an eV by relaxing.", "These further numbers aren't settled. By HSE06's own states, at +4, +3, +2, +1, 0, −1 and −2, the metastable (+2/+1) lies 0.49 eV below the conduction-band bottom, the metastable (+1/0) lies 0.38 eV below the conduction-band bottom, (+3/−2) lies 0.15 eV below the conduction-band bottom and (+3/+2) lies 0.91 eV inside the conduction band.", "No charge more positive than +4 was calculated, though it may reach one, so a level may be missing. Only the nearest neighbours are listed, so longer bonds may be left out.", "The remaining notes are on the crystal's structure and ground state.", "At its size, the gap in r²SCAN is typically 20 to 40% too narrow, by our tests, and can be under half the real one."], "on_the_method": {"known_error": "Only two deep acceptors' levels were checked, which were 0.06 and 0.13 eV deeper than measured."}}, "run_times": {"this_property": ["Our DFT code, r²SCAN single point (20 atoms, 32 k-points): 16 s on 4 vCPUs (AMD EPYC).", "Our DFT code, HSE06 single point with band energies (20 atoms, 75 k-points, bands at 1 k-point): 3.2 min on 32 vCPUs (AMD EPYC).", "Our DFT code, r²SCAN single point with band energies (20 atoms, 75 k-points, bands at 4 k-points): 12 s on 16 vCPUs (AMD EPYC).", "Our DFT code, r²SCAN DFPT Γ-point phonons, permittivity and Born charges with their ground state (20 atoms, 108 k-points, further k-points of its own for the field's response): 4.7 min on 16 vCPUs (AMD EPYC).", "pydefect, finite-size charge corrections, 33 runs: 2 to 4 s each on 4 vCPUs, summing to 79 s.", "Its runs, timed or not, include those on the perfect crystal, and the semilocal search for the defect's structures."]}}